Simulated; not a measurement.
{"formula": "MnSiN2", "space_group": "Pna2_1", "property": "surface energy and band edges", "of": {"face": "(1 0 0)", "termination": "N, with MnSi at 0.20 Å beneath it as cut"}, "method": {"name": "r²SCAN on a slab, with HSE06 for the band edges that are marked so", "program": "dft", "known_error": "Magnets with a gap are untested, and on ten faces of other crystals ionisation energies were on average 0.8 eV too low in r²SCAN and 0.4 eV off in HSE06, and up to 1.7 and 1.1 too low."}, "notes": ["The slab was started in the crystal's magnetic order, and no other was tried at the face.", "The band edges are the crystal's own, and leave out the face's states in the gap.", "The moments are sizes, for each element's outermost atoms, however deep those lie. Each is within a sphere whose radius is about 0.4 of its atom's shortest bond, so a change in that bond at the face changes the value by that alone.", "The slab's atoms weren't shaken in DFT, so any distortion that orders the orbitals at the face may have been missed. In our tests with a U on six faces whose ions have a choice of orbitals, shaking lowered two surface energies, by 12 and 23%.", "The slab is bare and stoichiometric. A learned potential (PET-OMat) chose its cut and starting positions, from which r²SCAN relaxed it, with its middle held. A reconstruction may have been missed.", "The remaining notes are on the crystal's structure and ground state.", "A real form can lie above another if it is made at high pressure or temperature. DFT can also misrank two forms, as r²SCAN puts rutile above anatase, and hcp Co above bcc.", "r²SCAN can choose the wrong magnetic order, or give one to a crystal that really has none."], "caution": "The crystal's structure or ground state is in some doubt; see the notes after the results.", "structure": {"cell": {"a": 5.234, "b": 6.446, "c": 5.074}, "sites": [["Mn", "4a", 0.077, 0.1252, 0], ["Si", "4a", 0.0692, 0.6249, 0.0028], ["N", "4a", 0.0511, 0.5926, 0.3441], ["N", "4a", 0.1112, 0.1579, 0.413]], "relaxed_in": "r²SCAN", "starting_structure": "a measured one from the Crystallography Open Database", "slab": {"atoms": 48, "thickness_A": 15.7, "surface_cell": {"a": 5.07, "b": 6.45, "gamma": 90.0}}}, "values": {"surface_energy_J_per_m2": 1.96, "ionisation_energy_eV": 4.72, "electron_affinity_eV": 2.24, "ionisation_energy_hse06_eV": 5.45, "electron_affinity_hse06_eV": 1.58, "gap_at_face_eV": 1.42, "filled_surface_states_above_valence_top_eV": 0.48, "empty_surface_states_below_conduction_bottom_eV": 0.58, "tensile_surface_stress_averaged_over_directions_N_per_m": -0.4, "outer_atoms_move_out_from_slab_middle_A": {"N": -0.06}, "moment_within_spheres_of_topmost_atoms_μB": {"Mn": 3.67}, "their_moment_within_spheres_in_the_crystal_μB": {"Mn": 3.87}}, "ground_state": {"method": "r²SCAN", "program": "dft", "energy_above_hull_meV_per_atom": 7, "magnetic_order": "antiferromagnetic"}, "notes_on_the_results": {"notes": ["The cut breaks 6.1 Mn–N (2.11 Å) and 6.1 Si–N (1.75 Å) bonds per nm², besides 6.1 Mn–Mn (3.07 Å) contacts, for the two new faces together.", "The remaining notes are on the crystal's structure and ground state.", "The crystal lies 7 meV per atom above another structure of this formula, one from our own calculations in space group I-42d.", "Without a U, the gap in r²SCAN of a compound with moments on an open d shell can be several times too narrow."]}, "run_times": {"this_property": ["The learned potential PET-OMat, first guess at the structure, which DFT may not use (16 atoms): 7 s on 4 vCPUs (AMD EPYC).", "The learned potential PET-OMat, screening and relaxations of candidate slabs, 4 runs: from 92 s (at most 96 atoms, 1 face) to 7.6 min (at most 96 atoms, 13 faces) on 16 vCPUs, summing to 12 min.", "r²SCAN relaxation in a fixed cell, 6 runs (spin-polarised, cell with vacuum): from 26 s (32 atoms, 12 k-points, 6 steps) to 2.3 min (80 atoms, 15 k-points, 6 steps) on 16 vCPUs (AMD EPYC), summing to 5.9 min.", "r²SCAN single point, 12 runs (spin-polarised): from 18 s (32 atoms, 16 k-points, cell with vacuum) to 7.3 min (80 atoms, 77 k-points, cell with vacuum) on 16 vCPUs (AMD EPYC), summing to 17 min.", "r²SCAN single point, 4 runs (spin-polarised): from 22 s (16 atoms, 80 k-points) to 33 s (32 atoms, 6 k-points, cell with vacuum) on 4 vCPUs (AMD EPYC), summing to 1.7 min.", "r²SCAN single point with band energies, 3 runs (spin-polarised, cell with vacuum): from 82 s (48 atoms, 16 k-points, bands at 29 k-points) to 4.2 min (80 atoms, 24 k-points, bands at 29 k-points) on 16 vCPUs (AMD EPYC), summing to 7.3 min.", "r²SCAN single point with band energies (16 atoms, 54 k-points, bands at 1 k-point, spin-polarised): 18 s on 4 vCPUs (AMD EPYC).", "HSE06 single point with band energies (16 atoms, 54 k-points, bands at 7 k-points, spin-polarised): 58 s on 16 vCPUs (AMD EPYC).", "HSE06 single point, 3 runs (spin-polarised, cell with vacuum): from 66 s (32 atoms, 6 k-points) to 3.6 min (48 atoms, 8 k-points) on 16 vCPUs (AMD EPYC), summing to 5.8 min.", "Together these used 13 vCPU-hours.", "These runs were for 4 cuts of its faces together."]}}